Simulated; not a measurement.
{"formula": "Y3ScO6", "space_group": "Ia-3", "property": "core-level shift in X-ray photoemission", "of": {"line": "Y 3d", "reference": "yttrium, in space group 194"}, "method": {"name": "r²SCAN without spin–orbit coupling, with a core electron taken out of one atom in a supercell of 40 atoms, and the valence electrons relaxed (ΔSCF). Our own script subtracts the reference crystal's result", "program": "VASP 6.6.1, with our DFT code and pydefect 0.10.1 for a charged supercell's images", "known_error": "In our tests on 16 lines of oxides with a gap, 11 shifts were 0.4 to 1.5 eV above the measured ones, by 1.1 on average, and the others, which were Ti's and those of the narrow-gap Bi₂O₂Se, were up to 0.8 below them."}, "notes": ["The hole leaves the supercell charged. The screening part includes a correction of +0.65 eV for its periodic images, with the electrons' permittivity of 3.9 that our DFT code gives in r²SCAN.", "Counted from the valence band's top, as the known error's measurements of such crystals are too, a shift tells as much of that top as of the atom's charge. Counted from the Fermi level, as most spectra are, the line would lie higher by up to that top's real distance from the conduction band. The top is r²SCAN's, whose error differs between kinds of state, so a small shift between two crystals with unlike tops may be the functional's.", "A positive shift is a higher binding energy than the reference's. The initial-state part is from the level's depth in the ground state, and the screening part is positive where the hole is screened less well than in the reference. Satellites, vibrations and surfaces are left out.", "The level's depth is from the crystal's own cell, and the screening part from two runs of the supercell with the same settings, with the hole and without. There the hole's atom is a species of its own, and the others may have softer PAW files.", "The reference was calculated at its measured structure.", "The remaining notes are on the crystal's structure and ground state.", "The gap in r²SCAN is typically 20 to 30% too narrow, by our tests."], "caution": "The crystal's structure or ground state is in some doubt; see the notes after the results.", "values": {"binding_energy_from_the_valence_band_top_eV": 154.42, "binding_energy_shift_eV": -1.38, "initial_state_part_eV": -3.8, "screening_part_eV": 2.43, "counted_from": "the valence band's top", "reference_counted_from": "the Fermi level"}, "structure": {"cell": {"a": 10.421}, "sites": [["Y", "24d", 0.2856, 0, 0.25], ["Sc", "8a", 0, 0, 0], ["O", "48e", 0.0921, 0.1357, 0.6277]], "relaxed_in": "r²SCAN", "starting_structure": "an ordered model of a disordered alloy, made by putting other elements into a structure from the Materials Project or the Crystallography Open Database and relaxing it with the learned potential PET-OMat"}, "ground_state": {"method": "r²SCAN", "program": "our DFT code", "energy_above_hull_meV_per_atom": 29, "magnetic_order": "none"}, "notes_on_the_results": {"notes": ["The remaining notes are on the crystal's structure and ground state.", "The crystal lies 29 meV per atom above another structure of this formula, one built by analogy with a form of Ho₃ScO₆, in space group R-3."]}, "run_times": {"this_property": ["Our DFT code, r²SCAN DFPT permittivity and Born charges with their ground state (40 atoms, 3×3×3 k-mesh, further k-points of its own for the field's response): 36 s on 16 vCPUs (AMD EPYC).", "pydefect, image-charge correction: 2 s on 4 vCPUs (AMD EPYC).", "Its runs, timed or not, include those on its reference."]}}